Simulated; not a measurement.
{"formula": "GdAl3", "space_group": "R-3m", "property": "altermagnetism and spin splitting", "method": {"name": "r²SCAN", "program": "dft", "known_error": "Its classing of a given order agreed with a second analysis for all 137 antiferromagnets in our tests, so it is as sure as the calculated order and structure."}, "notes": ["The remaining notes are on the crystal's structure and ground state.", "r²SCAN can choose the wrong magnetic order in a metal."], "caution": "The crystal's structure or ground state is in some doubt; see the notes after the results.", "structure": {"cell": {"a": 6.22, "c": 21.08}, "sites": [["Gd", "3a", 0, 0, 0], ["Gd", "6c", 0, 0, 0.2173], ["Al", "9e", 0.5, 0, 0], ["Al", "18h", 0.1451, 0.8549, 0.5566]], "relaxed_in": "r²SCAN", "starting_structure": "a calculated one from the Open Quantum Materials Database"}, "values": {"is_altermagnet": false, "largest_spin_moment_within_a_sphere_μB": 7.17}, "ground_state": {"method": "r²SCAN", "program": "dft", "energy_above_hull_meV_per_atom": 11, "magnetic_order": "antiferromagnetic"}, "notes_on_the_results": {"notes": ["In the calculated order, spins are opposed in 1/3 of the Gd2–Gd2 pairs at 4.18 Å and in 2/3 of the Gd1–Gd2 pairs at 4.34 Å. An element's sites are numbered as they come in the structure. The real crystal's pattern can be another.", "It isn't an altermagnet, since a translation takes one spin's atoms to the other's, which makes the two spins' bands the same at every k-point. None of the orders that were searched is one.", "The remaining notes are on the crystal's structure and ground state.", "The crystal lies 11 meV per atom above another structure of this formula, one from the Materials Project in space group P6_3/mmc."]}}